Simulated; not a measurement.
{"formula": "SrPtNpO6", "space_group": "P-31c", "property": "Mössbauer parameters", "of": {"nucleus": "237Np"}, "method": {"name": "r²SCAN", "program": "dft", "known_error": "In our tests its isomer shifts missed 6 measured ones by 6 mm/s on average, of a range of 92."}, "notes": ["The parameters are for atoms at rest. They are calculated with harder PAW data than usual. Velocities are for the γ ray of 59.54 keV. The coupling is eQVzz, for the ground level's tabulated quadrupole moment Q of +3886 mb (Stone, IAEA, INDC(NDS)-0833, 2021).", "The isomer shift is against NpAl₂, from the density at the nucleus by a straight line that is fitted to the measured shifts of 6 sites. So few sites, of which only one is in a metal, make the known error itself unsure. The one of Np(VI) was missed by 16 mm/s when it was left out of the fit. We haven't compared this nucleus's calculated couplings with measured ones.", "Spin–orbit coupling is left out, which can move the gradients at and beside Pt and Np. In our tests it moved some heavy elements' by next to nothing, and Bi's in Bi₂Se₃ by over half.", "The gradients are those of the magnetic state, whose order, uneven filling of the orbitals or slight distortion can give a site a gradient or an asymmetry that the structure's symmetry forbids.", "The line was fitted to shifts from −57 to +35 mm/s, so one outside that range may be further off.", "The remaining notes are on the crystal's structure and ground state.", "A partly filled 5f shell has several states in r²SCAN, and a calculation can end in one that is up to 0.1 eV per atom above the lowest, with another gap and another ranking of the magnetic orders.", "The ground state's moments on neptunium are the spins alone, without the orbital moments that spin–orbit coupling brings. The real moments on neptunium, and their order, may be quite different, or they may vanish.", "r²SCAN puts the filled 5f levels of neptunium too high and the empty ones too low, so the real gap may be much wider than r²SCAN's, as it was by 1.5 to 2 eV in our tests of three dioxides.", "With spin–orbit coupling a gap in r²SCAN is usually too narrow, so it needn't be nearer the real one than the gap without.", "r²SCAN can choose the wrong magnetic order, or give one to a crystal that really has none."], "caution": "The crystal's structure or ground state is in some doubt; see the notes after the results.", "values": {"sites": {"Np": {"isomer_shift_mm_per_s": -59, "quadrupole_coupling_mm_per_s": null}}}, "structure": {"cell": {"a": 5.31, "c": 11.087}, "sites": [["Sr", "2b", 0, 0, 0], ["Pt", "2c", "1/3", "2/3", 0.25], ["Np", "2d", "2/3", "1/3", 0.25], ["O", "12i", 0.0086, 0.3626, 0.1478]], "relaxed_in": "r²SCAN", "starting_structure": "a calculated one from the Alexandria database"}, "ground_state": {"method": "r²SCAN", "program": "dft", "energy_above_hull_meV_per_atom": 53, "magnetic_order": "ferromagnetic", "kind_of_order_is_decided_in_this_method": false}, "notes_on_the_results": {"notes": ["At Np the calculation gives a quadrupole coupling eQVzz of +47.49 mm/s, from Vzz = +24.3 along c and η = 0, with Vzz in 10²¹ V/m².", "No quadrupole coupling is given as a value, since the f shell may be partly filled, and this calculation can't be relied on for which of its orbitals are filled.", "No hyperfine field is given, since at Np it usually comes mostly from the 5f electrons' orbital moment, which needs spin–orbit coupling.", "The remaining notes are on the crystal's structure and ground state.", "The magnetic order is undecided, since the lowest states are too close to rank with confidence."]}, "run_times": {"this_property": ["r²SCAN single point with electric field gradients (18 atoms, 196 k-points, spin-polarised, 800 eV cutoff): 81 s on 16 vCPUs (Intel Xeon)."]}}